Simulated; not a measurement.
{"formula": "TlNi2IrO6", "space_group": "R3", "property": "plasma frequency and Fermi velocity", "method": {"name": "r²SCAN+U (U = 2.4 eV on Ni)", "program": "The DFT code and BoltzTraP2 26.3.1", "known_error": "In our tests on 28 metals, its plasma frequencies missed the measured ones by 13% in the median and were mostly too high, most of all in the magnets Fe and FeSn, at 1.7 and 2.6 times the measured."}, "notes": ["BoltzTraP2 interpolated the bands from 918 irreducible k-points. The sums over the Fermi surface are at 300 K, without spin–orbit coupling. The plasma frequency is Drude's, unscreened. All electrons are taken to have one mean free path λ, which isn't calculated. Correlations that make electrons heavier are left out.", "These figures depend on the U, and this method can leave a real Mott insulator metallic.", "These are the figures of the magnetic order that is given, and can change much with that order.", "The remaining notes are on the crystal's structure and ground state.", "The magnetic orders were compared without spin–orbit coupling, which is strong on Ir, and can change which is lowest.", "r²SCAN+U can choose the wrong magnetic order, or give one to a crystal that really has none."], "caution": "Some of these results are doubtful; see the notes after them.", "values": {"plasma_frequency_eV": 0.61, "rms_fermi_velocity_1e5_m_per_s": 1.08, "resistivity_times_mean_free_path_1e-16_ohm_m2": 153, "lowest_plasma_frequency_eV": 0.59, "highest_plasma_frequency_eV": 0.61, "resistivity_times_mean_free_path_along_best_axis_1e-16_ohm_m2": 152, "resistivity_times_mean_free_path_along_worst_axis_1e-16_ohm_m2": 157, "spin_polarisation_of_current_percent": 100}, "structure": {"cell": {"a": 5.266, "c": 13.99}, "sites": [["Tl", "3a", 0, 0, 0], ["Ni", "3a", 0, 0, 0.2132], ["Ni", "3a", 0, 0, 0.728], ["Ir", "3a", 0, 0, 0.5242], ["O", "9b", 0.0022, 0.3449, 0.7928], ["O", "9b", 0.0724, 0.7085, 0.2835]], "relaxed_in": "r²SCAN+U (U = 2.4 eV on Ni)", "starting_structure": "a calculated one from the Alexandria database"}, "ground_state": {"method": "r²SCAN+U", "program": "dft", "energy_above_hull_meV_per_atom": 84, "magnetic_order": "ferrimagnetic"}, "notes_on_the_results": {"notes": ["The plasma frequency is 0.61 eV in the ab plane and 0.59 along c, with a root mean square of 0.61.", "The resistivity times λ is 152 × 10⁻¹⁶ Ω m² in the ab plane and 157 along c, with a harmonic mean of 153.", "The mean plasma frequency is 0.61 eV for the majority spin and 0.00 eV for the minority spin, which add in squares. In these sums the two spins have 0.14 and 0.00 states per eV and atom. With one relaxation time, the current's spin polarisation is 100%, in favour of the majority spin.", "In this method it has few carriers, whose number rests on a slight overlap of the bands, so these figures are only rough.", "The remaining notes are on the crystal's structure and ground state.", "The Ir ions lie on a symmetry axis and, by a rough count from the net moment, may have their d level partly filled, and no run started from a Jahn–Teller distortion that alternates from ion to ion. So r²SCAN+U could have missed a gap that needs such a distortion, or an order of the orbitals or charges.", "The crystal comes out as a metal with its U, which suits insulators: a U favours moments, and an order of charges or orbitals that would open a gap can be missed."]}, "run_times": {"this_property": ["r²SCAN+U single point with band energies, 6 runs (10 atoms, 800 k-points, spin-polarised): from 16 s (bands at 125 k-points) to 88 s (bands at 459 k-points) on 16 vCPUs, summing to 5.2 min.", "BoltzTraP2, band interpolation and Boltzmann transport, 3 runs (10 atoms, 4 bands): from 4 s (336 irreducible k-points) to 9 s (918 irreducible k-points) on 4 vCPUs (Intel Xeon), summing to 18 s.", "Together these used 85 vCPU-minutes."]}}